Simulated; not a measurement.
{"formula": "NiF2", "space_group": "P4_2/mnm", "property": "relaxed structure and ground state", "method": {"name": "revPBE", "program": "dft", "in_general": "The crystal is relaxed with density functional theory in a plane-wave PAW code, using revPBE, a GGA functional, with spin. DFT starts from a learned potential's guess (PET-MAD or PET-OMat) where that lies near the starting structure, and from the starting structure too where the guess goes far. A few collinear magnetic orders are tried wherever a moment survives, and the relaxation keeps the starting symmetry unless such an order lowers it. All this is at 0 K, for perfectly ordered crystals, without zero-point energy, spin–orbit coupling, a Hubbard U or long-range dispersion forces."}, "values": {"volume_Å3_per_atom": 11.94, "density_g_per_cm3": 4.48, "formation_energy_eV_per_atom": -1.627, "band_gap_eV": 1.4, "least_direct_gap_eV": 1.44, "magnetic_order": "antiferromagnetic", "net_spin_moment_μB_per_formula_unit": 0.0, "largest_atomic_spin_moment_μB": 1.63}, "structure": {"cell": {"a": 4.787, "c": 3.125}, "sites": [["Ni", "2a", 0, 0, 0], ["F", "4f", 0.3039, 0.3039, 0]], "relaxed_in": "revPBE", "starting_structure": "a measured one from the Crystallography Open Database", "before_relaxation": {"space_group": "P4_2/mnm", "cell": {"a": 4.65, "c": 3.084}, "sites": [["Ni", "2a", 0, 0, 0], ["F", "4f", 0.3036, 0.3036, 0]]}}, "measured": ["Measured at an unlisted temperature: a = 4.650 Å and c = 3.084 Å (Costa et al., Acta Crystallographica B, 1993; COD 2100985). The relaxed volume is 7.4% larger. In the measured cell, the relaxed fractional coordinates put every atom within 0.01 Å of its measured place."], "notes_on_the_results": {"notes": ["Relaxed NiF₂: space group P4_2/mnm, 6 atoms in the primitive cell, 11.94 Å³ per atom, 4.48 g/cm³", "Neighbours: Ni has 6 F (4 at 2.05 and 2 at 2.06 Å) [NiF₆ octahedron, angles 81 to 99°]. F has 3 Ni (2 at 2.05 and 1 at 2.06 Å). The shortest Ni–Ni distance is 3.13 Å.", "Formation energy: −1.627 eV per atom, from ferromagnetic fcc Ni (space group Fm-3m) and F₂ molecules.", "Magnetism: antiferromagnetic, with no net moment. Spins are parallel out to 3.13 Å, and opposed in all of the Ni–Ni pairs at 3.73 Å and in none at 4.79 Å. The spins form alternating (100) layers, 2.4 Å apart. The moments within atomic spheres, whose radii are about 0.4 of each atom's shortest bond and so grow with it, are Ni ±1.63, F ±0.04 μB.", "This is the lowest state found from ten collinear starts. On the structure relaxed from parallel spins, rougher runs with fewer k-points give the states these energies in meV per Ni, by the share of Ni–Ni pairs that are opposed: this order (none at 3.15 Å, all at 3.73 Å and none at 4.78 Å), −51; half at 3.15 Å, 3/4 at 3.73 Å and none at 4.78 Å, −42; all at 3.15 Å, half at 3.73 Å and half at 4.78 Å, −33; all at 3.15 Å, half at 3.73 Å and none at 4.78 Å, −32; parallel, 0. With each relaxed and with the full k-points, this state lies 52 meV per Ni below parallel spins. The list leaves out further states, from −31 up.", "Band gap (revPBE): 1.40 eV, indirect, from Γ to M. The least direct gap is 1.44 eV, at M."]}, "run_times": {"this_calculation": ["revPBE single point, 17 runs: from 1 s (6 atoms, 160 k-points, light settings) to 15 s (24 atoms, 50 k-points, spin-polarised, light settings) on 4 vCPUs, summing to 97 s.", "revPBE relaxation, 2 runs (6 atoms, spin-polarised): 18 s (300 k-points, 6 steps) and 30 s (504 k-points, 4 steps) on 4 vCPUs (AMD EPYC).", "revPBE single point with band energies, 2 runs (6 atoms, 504 k-points, spin-polarised): 10 s (bands at 22 k-points) and 16 s (bands at 141 k-points) on 4 vCPUs (AMD EPYC).", "Together these used 11 vCPU-minutes."]}}